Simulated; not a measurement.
{"formula": "NpCl3", "space_group": "P6_3/m", "property": "effective masses", "method": {"name": "r²SCAN+rVV10 without spin–orbit coupling or phonons, as the bare bands' conductivity masses, averaged over each edge's carriers at 300 K", "program": "The DFT code and BoltzTraP2 26.3.1"}, "notes": ["A carrier's mass is the harmonic mean over directions.", "The distance to the next band is the least at one k-point, among the states within 0.1 eV of the edge.", "The moments are held in their order, which a real crystal may have lost at 300 K. Another order, even of nearly the same energy, can halve or double a heavy mass.", "Values are capped at 50 mₑ. A heavier mass is only rough, and the interpolation's noise can make it far too light.", "In reality an actinide's 5f bands are much changed by spin–orbit coupling and by correlation, which are left out, so the figures for any edge that is made of them are only a rough guide.", "The remaining notes are on the crystal's structure and ground state.", "A partly filled 5f shell has several states in r²SCAN, and a calculation can end in one that is up to 0.1 eV per atom above the lowest, with another gap and another ranking of the magnetic orders.", "The ground state's moments on neptunium are the spins alone, without the orbital moments that spin–orbit coupling brings. The real moments on neptunium, and their order, may be quite different, or they may vanish.", "r²SCAN puts the filled 5f levels of neptunium too high and the empty ones too low, so the real gap may be much wider than r²SCAN's, as it was by 1.5 to 2 eV in our tests of three dioxides.", "With spin–orbit coupling a gap in r²SCAN+rVV10 is usually too narrow, so it needn't be nearer the real one than the gap without.", "r²SCAN+rVV10 can choose the wrong magnetic order, or give one to a crystal that really has none."], "caution": "Some of these results are doubtful; see the notes after them.", "structure": {"cell": {"a": 7.391, "c": 4.268}, "sites": [["Np", "2c", "1/3", "2/3", 0.25], ["Cl", "6h", 0.386, 0.0849, 0.25]], "relaxed_in": "r²SCAN+rVV10", "starting_structure": "a measured one from the Crystallography Open Database"}, "values": {"electron_mass_mₑ": "over 50", "electron_masses_by_direction_mₑ": {"in the ab plane": "over 50", "along c": "over 50"}, "electron_density_of_states_mass_mₑ": 37, "effective_density_of_conduction_states_at_300_K_per_cm3": 5.8e+21, "distance_to_the_next_conduction_band_of_its_spin_eV": 0.0, "hole_mass_mₑ": "over 50", "hole_masses_by_direction_mₑ": {"in the ab plane": "over 50", "along c": "over 50"}, "hole_density_of_states_mass_mₑ": 36, "effective_density_of_valence_states_at_300_K_per_cm3": 5.4e+21, "distance_to_the_next_valence_band_of_its_spin_eV": 0.0}, "ground_state": {"method": "r²SCAN+rVV10", "program": "dft", "energy_above_hull_meV_per_atom": 0, "magnetic_order": "antiferromagnetic"}, "notes_on_the_results": {"notes": ["Electrons: 57 mₑ in the ab plane and 180 along c, with a harmonic mean of 74. Their density-of-states mass, with all bands and valleys, is 37.5 mₑ. At the edge's own wavevector, the next band of its spin lies 0.02 eV higher. Among the states within 0.1 eV of the edge, that vertical distance falls to zero.", "Holes: 160 mₑ in the ab plane and 200 along c, with a harmonic mean of 170. Their density-of-states mass, with all bands and valleys, is 36.0 mₑ. At the edge's own wavevector, the next band of its spin lies 0.02 eV lower. Among the states within 0.1 eV of the edge, that vertical distance falls to zero.", "HSE06 puts a band edge in another valley, so the masses may differ from these.", "The gap of these bands, 1.96 eV, is well under HSE06's, 3.74, so their edges may be other states than the real ones, or have other shapes.", "The magnetic cell is twice as large as the crystal's primitive cell. That folds the bands, so the next band can be the same one, brought from another wavevector.", "A check of the slopes at some points suggests that the interpolation makes the electrons about 11% too heavy.", "The remaining notes are on the crystal's structure and ground state.", "In its magnetic order, a distortion shifts atoms by up to 0.03 Å, which is averaged out in the structure that is given."], "on_the_method": {"known_error": "We have no test on magnets or on bands as narrow as its electrons' and holes', whose masses depend strongly on the functional, and whose real carriers often hop as small polarons."}}, "run_times": {"this_property": ["r²SCAN+rVV10 single point with band energies, 5 runs (16 atoms, 5×5×5 k-mesh, spin-polarised): from 37 s (bands at 1 k-point) to 90 s (bands at 320 k-points) on 16 vCPUs (AMD EPYC), summing to 4.9 min.", "BoltzTraP2, band interpolation and Boltzmann transport (16 atoms, 28 bands, 59 irreducible k-points): 6 s on 4 vCPUs (AMD EPYC).", "Together these used 79 vCPU-minutes."]}}